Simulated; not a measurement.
{"formula": "Sc5SbS4", "space_group": "Immm", "property": "plasma frequency and Fermi velocity", "method": {"name": "r²SCAN", "program": "The DFT code and BoltzTraP2 26.3.1", "known_error": "In our tests on 28 metals, its plasma frequencies missed the measured ones by 13% in the median and were mostly too high, most of all in the magnets Fe and FeSn, at 1.7 and 2.6 times the measured."}, "notes": ["BoltzTraP2 interpolated the bands from 3591 irreducible k-points. The sums over the Fermi surface are at 300 K, without spin–orbit coupling. The plasma frequency is Drude's, unscreened. All electrons are taken to have one mean free path λ, which isn't calculated. Correlations that make electrons heavier are left out."], "structure": {"cell": {"a": 3.765, "b": 5.403, "c": 18.924}, "sites": [["Sc", "2a", 0, 0, 0], ["Sc", "4i", 0, 0, 0.1996], ["Sc", "4i", 0, 0, 0.3869], ["Sb", "2d", 0.5, 0, 0.5], ["S", "4j", 0.5, 0, 0.1017], ["S", "4j", 0.5, 0, 0.2947]], "relaxed_in": "r²SCAN", "starting_structure": "a calculated one from the Alexandria database"}, "values": {"plasma_frequency_eV": 4.64, "rms_fermi_velocity_1e5_m_per_s": 5.65, "resistivity_times_mean_free_path_1e-16_ohm_m2": 13.6, "lowest_plasma_frequency_eV": 3.52, "highest_plasma_frequency_eV": 5.34, "resistivity_times_mean_free_path_along_best_axis_1e-16_ohm_m2": 10.9, "resistivity_times_mean_free_path_along_worst_axis_1e-16_ohm_m2": 21.9}, "ground_state": {"method": "r²SCAN", "program": "dft", "energy_above_hull_meV_per_atom": 77, "magnetic_order": "none"}, "notes_on_the_results": {"notes": ["The plasma frequency is 5.34 eV along b, 4.88 along a and 3.52 along c, with a root mean square of 4.64. On their own k-mesh, these sums have 0.50 states per eV and atom at the Fermi level.", "The resistivity times λ is 10.9 × 10⁻¹⁶ Ω m² along b, 12.1 along a and 21.9 along c, with a harmonic mean of 13.6."]}, "run_times": {"this_property": ["r²SCAN single point with band energies, 10 runs (10 atoms, 288 k-points): from 9 s (bands at 181 k-points) to 41 s (bands at 1,796 k-points) on 16 vCPUs (AMD EPYC), summing to 3.5 min.", "BoltzTraP2, band interpolation and Boltzmann transport, 4 runs (10 atoms, 7 bands): from 7 s (76 irreducible k-points) to 16 s (1,296 irreducible k-points) on 4 vCPUs (AMD EPYC), summing to 38 s.", "BoltzTraP2, band interpolation and Boltzmann transport (10 atoms, 7 bands, 3,591 irreducible k-points): 44 s on 32 vCPUs (AMD EPYC).", "Together these used 83 vCPU-minutes."]}}